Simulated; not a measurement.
{"formula": "K2PtBr4", "space_group": "P4/mmm", "property": "Seebeck coefficient against doping and temperature", "of": {"carriers": "electrons"}, "method": {"name": "Boltzmann equation at a constant relaxation time, on HSE06's bands with spin–orbit coupling, as our own script fitted them to its levels and r²SCAN's", "program": "The DFT code and BoltzTraP2 26.3.1", "known_error": "In our only tests with gaps over 1 eV in r²SCAN, on three oxides and TiCoSb, whose gaps reach 2.2 eV, it fell short of all 14 measured coefficients, typically by a third."}, "notes": ["BoltzTraP2 interpolated the bands from 105 k-points that symmetry leaves distinct, and misses further points near the edges by about 1 meV.", "Each mass is that of one parabolic band with as many electrons and the same conductivity or Seebeck coefficient.", "While one sign of carrier conducts, the coefficient depends on how the relaxation time changes with energy, and not on its length. The second set of values has scattering in proportion to the density of states, which in doped crystals missed measurements by more, nearly always falling short, and sometimes had the wrong sign.", "The highest power factor is sought among the dopings of 10¹⁷ to 10²¹ per cm³ that give the coefficient the carriers' own sign, and leave the Fermi level within 0.5 eV of the gap.", "Doping only moves the Fermi level in the static crystal's bands, which is crude at 10²¹ per cm³. Phonon drag and polarons are left out, and whether the crystal can be so doped or so heated isn't calculated.", "The remaining notes are on the crystal's structure and ground state.", "In our tests on compounds of Rh, Ir, Pd, Pt or Au with oxygen or a halogen, the gap in r²SCAN+rVV10 was typically 30 to 50% narrower than HSE06's, which may itself be too wide.", "With spin–orbit coupling a gap in r²SCAN+rVV10 is usually too narrow, so it needn't be nearer the real one than the gap without."], "caution": "Some of these results are doubtful; see the notes after them.", "values": {"net_doping_per_cm3": [1e+18, 1e+19, 1e+20, 1e+21], "seebeck_coefficient_microvolt_per_K": {"300 K": [-497, -302, -128, -34], "600 K": [-594, -396, -208, -64], "900 K": [-648, -450, -257, -88]}, "seebeck_coefficient_with_scattering_by_density_of_states_microvolt_per_K": {"300 K": [-443, -250, -87, -26], "600 K": [-534, -338, -153, -44], "900 K": [-590, -392, -202, -59]}, "seebeck_coefficient_by_axis_microvolt_per_K": {"a": {"300 K": [-498, -302, -129, -35], "600 K": [-595, -398, -210, -65], "900 K": [-650, -452, -258, -89]}, "c": {"300 K": [-487, -291, -114, 2], "600 K": [-563, -365, -172, -9], "900 K": [-601, -403, -206, -26]}}, "conductivity_over_relaxation_time_1e18_per_ohm_m_s": {"300 K": [0.04, 0.4, 3.9, 33], "600 K": [0.038, 0.38, 3.7, 32], "900 K": [0.036, 0.36, 3.5, 30]}, "conductivity_over_relaxation_time_by_axis_1e18_per_ohm_m_s": {"a": {"300 K": [0.057, 0.57, 5.6, 48], "600 K": [0.055, 0.55, 5.4, 47], "900 K": [0.052, 0.52, 5.1, 45]}, "c": {"300 K": [0.0058, 0.057, 0.53, 1.8], "600 K": [0.0047, 0.047, 0.43, 1.7], "900 K": [0.0037, 0.037, 0.34, 1.6]}}, "fermi_level_above_the_conduction_band_bottom_eV": {"300 K": [-0.08, -0.02, 0.07, 0.3], "600 K": [-0.23, -0.1, 0.03, 0.29], "900 K": [-0.39, -0.21, -0.02, 0.28]}, "conductivity_mass_in_electron_masses": {"300 K": [0.7, 0.7, 0.72, 0.86], "600 K": [0.74, 0.74, 0.76, 0.89], "900 K": [0.79, 0.79, 0.8, 0.93]}, "seebeck_mass_in_electron_masses": {"300 K": [1.0, 1.0, 1.1, 1.1], "600 K": [1.1, 1.1, 1.1, 1.1], "900 K": [1.1, 1.1, 1.1, 1.0]}, "highest_power_factor_over_relaxation_time_1e10_W_per_m_K2_s": {"300 K": 6.5, "600 K": 19, "900 K": 30}, "doping_at_that_power_factor_per_cm3": {"300 K": 1e+20, "600 K": 3e+20, "900 K": 4e+20}, "seebeck_coefficient_at_that_power_factor_microvolt_per_K": {"300 K": -124, "600 K": -131, "900 K": -154}, "gap_of_these_bands_eV": 2.53}, "structure": {"cell": {"a": 7.329, "c": 4.235}, "sites": [["K", "2e", 0, 0.5, 0.5], ["Pt", "1a", 0, 0, 0], ["Br", "4j", 0.2364, 0.2364, 0]], "relaxed_in": "r²SCAN+rVV10", "starting_structure": "a calculated one from the Materials Project"}, "ground_state": {"method": "r²SCAN+rVV10", "program": "dft", "energy_above_hull_meV_per_atom": 36, "magnetic_order": "none"}, "notes_on_the_results": {"notes": ["The bands are r²SCAN's, corrected by a fit to HSE06's own levels at 39 k-points. Near the edges the fit misses a point that is left out of it by about 1 meV, on average.", "The bands have a gap of 2.53 eV, against a gap of 1.44 eV in r²SCAN with spin–orbit coupling.", "Within 0.3 eV of their bottom, the conduction bands have minima at M (one valley). Valleys with a barrier of under 15 meV between them count as one.", "The values without an axis are for grains of all orientations side by side. It can conduct under 5% as well along c as it does at best, so the coefficient there is of little use."]}, "run_times": {"this_property": ["r²SCAN single point, 2 runs (7 atoms): 7 s (48 k-points) and 10 s (160 k-points) on 4 vCPUs (AMD EPYC).", "r²SCAN single point with band energies, 2 runs (7 atoms, 48 k-points): 9 s (bands at 14 k-points) and 11 s (bands at 46 k-points) on 4 vCPUs (AMD EPYC).", "r²SCAN+SOC single point with band energies, 3 runs (7 atoms, 48 k-points): from 11 s (bands at 35 k-points) to 13 s (bands at 77 k-points) on 16 vCPUs (Intel Xeon), summing to 37 s.", "r²SCAN+SOC single point with band energies, 2 runs (7 atoms, 48 k-points): 18 s (bands at 4 k-points) and 21 s (bands at 9 k-points) on 4 vCPUs.", "Gaussian-process model of a hybrid's correction to the bands, 3 runs: 1 to 2 s each on 4 vCPUs (AMD EPYC), summing to 4 s.", "HSE06+SOC single point with band energies, 2 runs (7 atoms, 45 k-points, light settings): 37 s (bands at 18 k-points) and 78 s (bands at 12 k-points) on 16 vCPUs.", "BoltzTraP2, band interpolation and Boltzmann transport (7 atoms, 6 bands, 105 irreducible k-points): 4 s on 4 vCPUs (AMD EPYC).", "BoltzTraP2, band interpolation and search for valleys (7 atoms, 6 bands, 105 irreducible k-points): 3 s on 4 vCPUs (AMD EPYC).", "Together these used 46 vCPU-minutes."]}}